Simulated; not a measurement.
{"formula": "YTiO3", "space_group": "Pnma", "property": "the optical frequencies, with the atoms that move in each", "method": {"name": "lattice dynamics at Γ, starting from the crystal as relaxed in HSE06+D3", "program": "our DFT code", "run_in": "HSE06+D3", "as_run": ["Our DFT code calculated the vibrations at Γ by perturbation theory in HSE06+D3, for the relaxed crystal, in its magnetic order. The force constants come from a coarser k-mesh than usual, on which soft polar vibrations come out too soft."], "in_general": "The harmonic frequencies at the zone centre of the primitive cell are calculated in the ground state's own method and magnetic order, for a metal or an insulator. They leave out the longitudinal shift, anharmonicity and the rest of the zone, so they can't show that a crystal is stable. Against 15 or more crystals' measurements, r²SCAN's and HSE06's highest frequency was typically 2 or 3% off, more if soft. Our DFT code gives the force constants, or VASP the forces on displaced atoms, from which our own scripts take them. The scripts impose the crystal's symmetry and the acoustic sum rule, and find the modes."}, "notes": ["Our DFT code calculated the vibrations at Γ by perturbation theory in HSE06+D3, for the relaxed crystal, in its magnetic order. The force constants come from a coarser k-mesh than usual, on which soft polar vibrations come out too soft."], "structure": {"cell": {"a": 5.674, "b": 7.503, "c": 5.259}, "sites": [["Y", "4c", 0.0756, 0.25, 0.4754], ["Ti", "4a", 0, 0, 0], ["O", "4c", 0.4563, 0.25, 0.6238], ["O", "8d", 0.1902, 0.5577, 0.6889]], "relaxed_in": "HSE06+D3", "starting_structure": "a measured one from the Crystallography Open Database"}, "values": {"lowest_optical_vibration_at_Γ_in_cm⁻¹": 116, "highest_vibration_at_Γ_without_the_longitudinal_shift_in_cm⁻¹": 698}, "notes_on_the_results": {"notes": ["Optical vibrations at Γ in cm⁻¹, each with the element that has the largest share of its kinetic energy: 116 (77% Y), 141 (73% Y), 146 (91% Y), 150 (92% Y), 158 (73% Y), 159 (92% Y), 172 (79% Y), 175 (89% Y), 176 (52% O), 188 (42% O), 207 (72% Ti), 215 (44% Y), 227 (96% Y), 231 (88% Ti), 247 (46% Y), 259 (86% O), 282 (59% Ti), 283 (88% O), 284 (64% O), 299 (95% O), 312 (96% O), 315 (89% O), 316 (100% O), 321 (71% Ti), 324 (98% O), 332 (56% Ti), 338 (93% O), 342 (55% O), 351 (77% O), 352 (92% Ti), 368 (62% Ti), 370 (46% Ti), 393 (52% Ti), 395 (50% O), 398 (79% O), 402 (97% O), 430 (98% O), 437 (70% O), 443 (72% Ti), 461 (100% O), 468 (98% O), 469 (72% O), 499 (99% O), 509 (88% O), 514 (97% O), 519 (88% O), 527 (97% O), 537 (99% O), 538 (91% O), 539 (100% O), 548 (91% O), 554 (94% O), 560 (89% O), 575 (75% O), 662 (100% O), 683 (96% O), 698 (100% O). In a polar crystal these are the transverse frequencies.", "Each element's frequency in cm⁻¹, if one of its atoms moved in every primitive cell, all in step, with the other atoms held, as a root mean square over sites and directions: Y 200, Ti 336 and O 445. The root mean square of all the frequencies at Γ, with the three acoustic ones as zero, is 386 cm⁻¹."]}, "run_times": {"this_calculation": ["Our DFT code, HSE06+D3 DFPT Γ-point phonons with their ground state (20 atoms, 24 k-points, spin-polarised): 28 min on 32 vCPUs (AMD EPYC)."]}}